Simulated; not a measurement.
{"formula": "Ba5In4Bi5", "space_group": "P4nc", "property": "orbital make-up of the electronic states", "method": {"name": "r²SCAN+rVV10, with Löwdin's projections of the states", "program": "our DFT code", "known_error": "In our tests on 61 crystals, our DFT code and VASP agreed within 0.05 eV on a centre and 1 point on a share nine times in ten, but another choice of orbitals often changes a share by 10 to 60% of itself, and typically moves a centre by 0.1 eV, or by 0.3 for an early metal's d and 0.7 for a metal's p."}, "notes": ["Our DFT code projects the states on free atoms' orbitals, made orthogonal by Löwdin's method, and our own script averages over energy, so counts and shares are approximate.", "A shell's centre is the mean energy of the middle 80% of its filled states, over all its element's atoms, and its marks are the means around their 10% and 90% points. Its count includes its share of the bonds, so a formally empty shell has one too.", "Energies are from the Fermi level, and states are counted down to −17 eV. A shell may have gaps between its marks, so its centre is a mean and needn't be a level. Weight in a distant band can pull a mark far out, and the centre too.", "Densities of states are of both spins, and are converged to about 5%, except beside narrow peaks and in dips. Those at the Fermi level are averaged over about 0.1 eV, so beside a steep edge they take in its tail.", "The rest of the states lies in shells that aren't named, such as most elements' outer s, or in no orbital, as between the atoms. Most metals' empty p shells aren't projected on, so their neighbours' counts and shares take in part of that weight.", "The empty d shell of Ba is projected on for the shares, and not for the counts.", "The d shell of Ba is wide enough to take in part of the neighbours' states, so its weight at the Fermi level can be too high.", "These states are calculated without spin–orbit coupling, which would split Ba 5p, Bi 6p and In 5p."], "structure": {"cell": {"a": 10.633, "c": 9.002}, "sites": [["Ba", "2a", 0, 0, 0], ["Ba", "8c", 0.1049, 0.3115, 0.3223], ["In", "8c", 0.0732, 0.8169, 0.6659], ["Bi", "2a", 0, 0, 0.3852], ["Bi", "8c", 0.1108, 0.6906, 0.005]], "relaxed_in": "r²SCAN+rVV10", "starting_structure": "a calculated one from the Materials Project"}, "values": {"filled_shells": {"Ba 5p": {"electrons_per_atom": 6.0, "centre_eV": -13.65, "lower_mark_eV": -13.8, "upper_mark_eV": -13.2}, "In 5s": {"electrons_per_atom": 1.3, "centre_eV": -5.21, "lower_mark_eV": -8.2, "upper_mark_eV": -2.1}, "In 5p": {"electrons_per_atom": 2.2, "centre_eV": null, "lower_mark_eV": null, "upper_mark_eV": -0.6}, "Bi 6s": {"electrons_per_atom": 1.8, "centre_eV": -10.19, "lower_mark_eV": -10.9, "upper_mark_eV": -8.0}, "Bi 6p": {"electrons_per_atom": 4.2, "centre_eV": -1.43, "lower_mark_eV": -3.9, "upper_mark_eV": -0.3}}, "states_at_the_fermi_level_per_eV_per_atom": 0.61, "mean_states_per_eV_per_atom_in_ranges_from_the_fermi_level": {"−1.5 to 0 eV": 0.8, "−0.3 to 0 eV": 0.64, "0 to 0.3 eV": 0.25, "0 to 1.5 eV": 0.24}, "shares_at_the_fermi_level_percent": {"Bi 6p": 62, "Ba 5d": 18, "In 5p": 11, "In 5s": 4, "Bi 6s": 1, "the rest": 4}, "states_at_the_fermi_level_per_eV_per_atom_of_its_element": {"Ba 5d": 0.31, "In 5s": 0.076, "In 5p": 0.24, "Bi 6s": 0.013, "Bi 6p": 1.06}}, "ground_state": {"method": "r²SCAN+rVV10", "program": "our DFT code", "energy_above_hull_meV_per_atom": 9, "magnetic_order": "none"}, "notes_on_the_results": {"notes": ["Part of In 5p lies far down, among the s bands, which pull its lower mark down to −9.8 eV, and can pull its centre too, which comes out at −2.77 eV, so neither is given as a value.", "Within 1.5 eV of the Fermi level the density of states, per eV and atom and averaged over about 0.1 eV, is highest (1.13) at −0.90 eV. It stays above half of that from −2.18 to +0.03 eV, which reaches beyond those 1.5 eV. Within 1.5 eV of the Fermi level it is lowest (0.025) at +0.30 eV.", "The remaining notes are on the crystal's structure and ground state.", "Spin–orbit coupling takes the ground state's density of states at the Fermi level from 0.61 to 0.46 per eV per atom."]}, "run_times": {"this_property": ["Our DFT code, r²SCAN+rVV10 single point with density of states, 2 runs (28 atoms, 4×4×4 k-mesh, 392-point k-mesh for the density of states): 5.2 to 6.0 min each on 16 vCPUs (AMD EPYC).", "Of these, the runs added for the analysis of the shells (methods run: r²SCAN+rVV10) used 96 vCPU-minutes.", "Of these, the runs added for the analysis of the Fermi level (methods run: r²SCAN+rVV10) used 82 vCPU-minutes.", "A calculation may also rest on runs that weren't added for it."]}}